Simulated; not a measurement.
{"formula": "C7H4O2SZn", "space_group": "C2/c", "property": "Bader charges", "method": {"name": "r²SCAN+rVV10, with Bader's analysis of the density", "program": "our DFT code", "known_error": "In our tests on over 100 crystals, our DFT code's and VASP's mean charges of an element differed by 0.01 e in the median, and by about 0.3 e at most, in perchlorates, where our DFT code's match a calculation with all the electrons."}, "notes": ["Sites are numbered by element in the order of the structure's list, and are given only where an element's atoms differ by 0.05 e or more.", "A Bader charge is not an oxidation state: in a salt it's usually smaller, and in an alloy it also counts how the atoms share the space.", "Our own script averages the atoms' charges, and gives any maximum of the density on a bond between two like atoms of a non-metal or metalloid to those atoms.", "The remaining notes are on the crystal's structure and ground state.", "The gap in r²SCAN+rVV10 is typically 20 to 30% too narrow, by our tests."], "structure": {"cell": {"a": 27.081, "b": 7.484, "c": 6.904, "beta": 91.53}, "sites": [["Zn", "8f", 0.2192, 0.0364, 0.1378], ["H", "8f", 0.0067, 0.196, 0.4424], ["H", "8f", 0.036, 0.5121, 0.4302], ["H", "8f", 0.0668, 0.0507, 0.9145], ["H", "8f", 0.1251, 0.4268, 0.8991], ["C", "8f", 0.0456, 0.226, 0.4268], ["C", "8f", 0.0618, 0.4021, 0.4206], ["C", "8f", 0.0792, 0.087, 0.4103], ["C", "8f", 0.1117, 0.4369, 0.402], ["C", "8f", 0.1295, 0.1197, 0.3877], ["C", "8f", 0.1461, 0.2986, 0.3851], ["C", "8f", 0.1984, 0.3556, 0.3666], ["O", "8f", 0.2106, 0.4921, 0.9311], ["O", "8f", 0.2307, 0.2589, 0.288], ["S", "8f", 0.1671, 0.0749, 0.8706]], "relaxed_in": "r²SCAN+rVV10", "starting_structure": "a measured one from the Crystallography Open Database"}, "values": {"mean_charges_e": {"Zn": 1.18, "H": 0.06, "C": 0.21, "O": -1.25, "S": -0.36}, "charges_of_unlike_sites_e": {"H1": 0.04, "H2": 0.04, "H3": 0.05, "H4": 0.11, "C1": -0.05, "C2": -0.02, "C3": -0.01, "C4": -0.02, "C5": -0.14, "C6": -0.01, "C7": 1.68}, "mean_basin_volumes_Å3": {"Zn": 11.3, "H": 7.2, "C": 10.5, "O": 14.6, "S": 25.1}}, "ground_state": {"method": "r²SCAN+rVV10", "program": "our DFT code", "energy_above_hull_meV_per_atom": 228, "magnetic_order": "none"}, "notes_on_the_results": {"notes": ["The basins leave out 4% of the cell, where the density is under 0.001 electrons per bohr³."]}, "run_times": {"this_property": ["Our DFT code, r²SCAN+rVV10 single point with Bader charges (60 atoms, 60 k-points): 42 s on 16 vCPUs (AMD EPYC)."]}}